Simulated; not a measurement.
{"formula": "In15Sn4Bi", "space_group": "P4/mmm", "property": "orbital make-up of the electronic states", "method": {"name": "r²SCAN, with Löwdin's projections of the states", "program": "our DFT code", "known_error": "In our tests on 61 crystals, our DFT code and VASP agreed within 0.05 eV on a centre and 1 point on a share nine times in ten, but another choice of orbitals often changes a share by 10 to 60% of itself, and typically moves a centre by 0.1 eV, or by 0.3 for an early metal's d and 0.7 for a metal's p."}, "notes": ["Our DFT code projects the states on free atoms' orbitals, made orthogonal by Löwdin's method, and our own script averages over energy, so counts and shares are approximate.", "A shell's centre is the mean energy of the middle 80% of its filled states, over all its element's atoms, and its marks are the means around their 10% and 90% points. Its count includes its share of the bonds, so a formally empty shell has one too.", "Energies are from the Fermi level, and states are counted down to −17 eV. A shell may have gaps between its marks, so its centre is a mean and needn't be a level. Weight in a distant band can pull a mark far out, and the centre too.", "Densities of states are of both spins, and are converged to about 5%, except beside narrow peaks and in dips. Those at the Fermi level are averaged over about 0.1 eV, so beside a steep edge they take in its tail.", "The rest of the states lies in shells that aren't named, such as most elements' outer s, or in no orbital, as between the atoms.", "These states are calculated without spin–orbit coupling, which would split Bi 6p, In 5p and Sn 5p.", "The remaining notes are on the crystal's structure and ground state.", "r²SCAN puts grey tin, the reference for Sn, about 0.1 eV per atom too far below white tin, the metal (against the real difference in Mehl et al., arXiv:2010.07168). So a metal's formation energy can be about 0.1 eV too high for each Sn atom, as our fit to measured intermetallics also finds, with a wide scatter. That changes its energy above the hull only where elemental Sn is a competing phase."], "values": {"filled_shells": {"In 5s": {"electrons_per_atom": 1.4, "centre_eV": -4.43, "lower_mark_eV": -8.2, "upper_mark_eV": -1.0}, "In 5p": {"electrons_per_atom": 1.7, "centre_eV": -3.77, "lower_mark_eV": null, "upper_mark_eV": -0.7}, "Sn 5s": {"electrons_per_atom": 1.6, "centre_eV": -6.5, "lower_mark_eV": -9.4, "upper_mark_eV": -2.1}, "Sn 5p": {"electrons_per_atom": 2.3, "centre_eV": -3.02, "lower_mark_eV": -7.1, "upper_mark_eV": -0.5}, "Bi 6s": {"electrons_per_atom": 1.8, "centre_eV": -10.65, "lower_mark_eV": -11.8, "upper_mark_eV": -4.4}, "Bi 6p": {"electrons_per_atom": 3.0, "centre_eV": -2.82, "lower_mark_eV": -6.6, "upper_mark_eV": -0.6}}, "states_at_the_fermi_level_per_eV_per_atom": 0.48, "mean_states_per_eV_per_atom_in_ranges_from_the_fermi_level": {"−1.5 to 0 eV": 0.46, "−0.3 to 0 eV": 0.42, "0 to 0.3 eV": null, "0 to 1.5 eV": 0.48}, "shares_at_the_fermi_level_percent": {"In 5p": 41, "In 5s": 25, "Sn 5p": 22, "Bi 6p": 5, "Sn 5s": 3, "Bi 6s": 1, "the rest": 3}, "states_at_the_fermi_level_per_eV_per_atom_of_its_element": {"In 5s": 0.16, "In 5p": 0.26, "Sn 5s": 0.083, "Sn 5p": 0.52, "Bi 6s": 0.048, "Bi 6p": 0.52}}, "structure": {"cell": {"a": 4.977, "c": 21.74}, "sites": [["In", "1a", 0, 0, 0], ["In", "2e", 0, 0.5, 0.5], ["In", "2g", 0, 0, 0.2022], ["In", "2g", 0, 0, 0.4006], ["In", "4i", 0, 0.5, 0.1039], ["In", "4i", 0, 0.5, 0.3021], ["Sn", "2h", 0.5, 0.5, 0.2043], ["Sn", "2h", 0.5, 0.5, 0.4012], ["Bi", "1c", 0.5, 0.5, 0]], "relaxed_in": "r²SCAN", "starting_structure": "a calculated one from the Alexandria database"}, "ground_state": {"method": "r²SCAN", "program": "our DFT code", "energy_above_hull_meV_per_atom": 79, "magnetic_order": "none"}, "notes_on_the_results": {"notes": ["Part of In 5p lies far down, among the s bands, which pull its lower mark down to −8.6 eV, so that isn't given as a value.", "No value is given for the mean density of states from 0 to 0.3 eV, since the k-mesh may be too coarse for it."]}, "run_times": {"this_property": ["Our DFT code, r²SCAN single point with density of states (20 atoms, 147 k-points, 507-point k-mesh for the density of states): 32 s on 16 vCPUs (AMD EPYC)."]}}